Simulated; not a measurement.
{"series": "V in conducting carbides, on a metal's site", "what_changes": "the host", "about": "These values are gathered from the members' own records, and the series may have further members that aren't given here. A pair of members is compared in the methods that have both. The methods disagree on it if two put it in opposite orders, each by more than any stated margin, and it's otherwise too close to tell if one is within that margin. Signs are counted likewise. A percentage is null where the mean size is within the margin. Agreement between methods doesn't show that they're right.", "quantities": [{"quantity": "the solution energy from the guest's element, with the replaced atom going to its own pure element, in eV", "methods_and_checks": ["Calculated in the DFT code at 0 K, at r²SCAN's structures, which began from a learned potential's search. The other methods are single points. These solution energies haven't been checked against measurements."], "members": [{"member": "TiC (Ti site)", "r²SCAN": 0.77, "PBEsol": 0.66, "RPBE": 0.67, "optB86b-vdW": 0.72}, {"member": "Ti₂AlC (Al site)", "r²SCAN": 1.75, "PBEsol": 2.16, "RPBE": 1.9, "optB86b-vdW": 2.1}, {"member": "Ti₂AlC (Ti site)", "r²SCAN": 0.44, "PBEsol": 0.37, "RPBE": 0.37, "optB86b-vdW": 0.41}, {"member": "Ti₃SiC₂ (Ti site)", "r²SCAN": 0.67, "PBEsol": 0.59, "RPBE": 0.58, "optB86b-vdW": 0.64}, {"member": "ZrC (Zr site)", "r²SCAN": 2.07, "PBEsol": 1.9, "RPBE": 1.87, "optB86b-vdW": 1.94}, {"member": "NbC (Nb site)", "note": "Its own record lists a doubt.", "r²SCAN": 0.56, "PBEsol": 0.64, "RPBE": 0.59, "optB86b-vdW": 0.61}, {"member": "Mo₂C (Mo site)", "r²SCAN": -0.76, "PBEsol": -0.64, "RPBE": -0.65, "optB86b-vdW": -0.65}, {"member": "hexagonal MoC (Mo site)", "r²SCAN": 0.04, "PBEsol": 0.12, "optB86b-vdW": 0.08}, {"member": "TaC (Ta site)", "r²SCAN": 0.34, "PBEsol": 0.56, "RPBE": 0.48, "optB86b-vdW": 0.51}, {"member": "Ta₂AlC (Al site)", "r²SCAN": 0.98, "PBEsol": 1.16, "RPBE": 0.96, "optB86b-vdW": 1.11}, {"member": "Ta₂AlC (Ta site)", "r²SCAN": 0.19, "PBEsol": 0.2, "RPBE": 0.17, "optB86b-vdW": 0.19}, {"member": "Ta₂C (Ta site)", "r²SCAN": 0.51, "PBEsol": 0.51, "RPBE": 0.49, "optB86b-vdW": 0.5}, {"member": "WC (W site)", "PBEsol": 0.13, "RPBE": 0.1, "optB86b-vdW": 0.09}, {"member": "W₂C (W site)", "r²SCAN": -1.17, "PBEsol": -1.0, "RPBE": -1.03, "optB86b-vdW": -1.02}]}, {"quantity": "the migration barrier of the guest and a vacancy as a pair, along the easiest direction, in eV", "methods_and_checks": ["Calculated in the DFT code at 0 K, at r²SCAN's structures, which began from a learned potential's search. The other methods are single points. In compounds, activation energies were on average 51% off the measured ones, and 9 of 10 were too high. That misses our mark for the values."], "members": [{"member": "Ti₂AlC (Al site)", "note": "A host atom's hop limits the path, and atoms can take wrong sites well under its top. Cycles with two host atoms on wrong sites weren't tried, so the barrier is an upper bound. Its own record lists a doubt.", "r²SCAN": 0.92, "PBEsol": 1.36, "RPBE": 1.08, "optB86b-vdW": 1.22}, {"member": "ZrC (Zr site)", "note": "Its own record lists a doubt.", "r²SCAN": 5.3, "PBEsol": 5.8, "RPBE": 5.31, "optB86b-vdW": 5.38}, {"member": "NbC (Nb site)", "note": "Its own record lists a doubt.", "r²SCAN": 4.48, "PBEsol": 4.81, "RPBE": 4.35, "optB86b-vdW": 4.64}, {"member": "Mo₂C (Mo site)", "note": "Its own record lists a doubt.", "r²SCAN": 2.51, "PBEsol": 2.66, "RPBE": 2.52, "optB86b-vdW": 2.51}, {"member": "hexagonal MoC (Mo site)", "r²SCAN": 2.85, "PBEsol": 3.03, "RPBE": 2.79, "optB86b-vdW": 2.93}, {"member": "Ta₂AlC (Al site)", "note": "Its own record lists a doubt.", "r²SCAN": 1.18, "PBEsol": 1.1, "RPBE": 1.08, "optB86b-vdW": 1.09}, {"member": "Ta₂C (Ta site)", "r²SCAN": 3.28, "PBEsol": 3.26, "RPBE": 3.17, "optB86b-vdW": 3.1}, {"member": "WC (W site)", "r²SCAN": 3.69, "PBEsol": 3.8, "RPBE": 3.58, "optB86b-vdW": 3.7}, {"member": "W₂C (W site)", "r²SCAN": 2.56, "PBEsol": 2.61, "RPBE": 2.55, "optB86b-vdW": 2.52}], "agreement": {"margin": 0.05, "all methods": {"on_each_member's_sign": {"agree": 9, "disagree": 0}, "on_each_pair's_order": {"agree": 34, "disagree": 1, "too_close_to_tell": 1}}, "PBEsol against r²SCAN": {"on_each_member's_sign": {"agree": 9, "disagree": 0}, "on_each_pair's_order": {"agree": 34, "disagree": 1, "too_close_to_tell": 1}, "mean_difference": 0.184, "mean_absolute_difference_as_percent_of_the_mean_size": 6.9, "mean_absolute_difference_in_changes_between_members_as_percent_of_their_mean_size": 14.2}, "RPBE against r²SCAN": {"on_each_member's_sign": {"agree": 9, "disagree": 0}, "on_each_pair's_order": {"agree": 34, "disagree": 0, "too_close_to_tell": 2}, "mean_difference": -0.0378, "mean_absolute_difference_as_percent_of_the_mean_size": 2.6, "mean_absolute_difference_in_changes_between_members_as_percent_of_their_mean_size": 6.1}, "optB86b-vdW against r²SCAN": {"on_each_member's_sign": {"agree": 9, "disagree": 0}, "on_each_pair's_order": {"agree": 34, "disagree": 1, "too_close_to_tell": 1}, "mean_difference": 0.0356, "mean_absolute_difference_as_percent_of_the_mean_size": 3.5, "mean_absolute_difference_in_changes_between_members_as_percent_of_their_mean_size": 9.8}}}, {"quantity": "the activation energy at a fixed concentration of vacancies, in eV", "methods_and_checks": ["Calculated in the DFT code at 0 K, at r²SCAN's structures, which began from a learned potential's search. The other methods are single points. In compounds, activation energies were on average 51% off the measured ones, and 9 of 10 were too high. That misses our mark for the values."], "members": [{"member": "Ti₂AlC (Al site)", "note": "A host atom's hop limits the path, and atoms can take wrong sites well under its top. Cycles with two host atoms on wrong sites weren't tried, so the barrier is an upper bound. Its own record lists a doubt.", "r²SCAN": 0.85, "PBEsol": 0.87, "RPBE": 0.81, "optB86b-vdW": 0.82}, {"member": "ZrC (Zr site)", "note": "Its own record lists a doubt.", "r²SCAN": 4.26, "PBEsol": 4.86, "RPBE": 4.36, "optB86b-vdW": 4.44}, {"member": "NbC (Nb site)", "note": "Its own record lists a doubt.", "r²SCAN": 4.42, "PBEsol": 4.78, "RPBE": 4.31, "optB86b-vdW": 4.61}, {"member": "Mo₂C (Mo site)", "note": "Its own record lists a doubt.", "r²SCAN": 2.52, "PBEsol": 2.67, "RPBE": 2.53, "optB86b-vdW": 2.52}, {"member": "hexagonal MoC (Mo site)", "r²SCAN": 2.73, "PBEsol": 2.93, "RPBE": 2.69, "optB86b-vdW": 2.84}, {"member": "Ta₂AlC (Al site)", "note": "Its own record lists a doubt.", "r²SCAN": 1.23, "PBEsol": 1.17, "RPBE": 1.15, "optB86b-vdW": 1.16}, {"member": "Ta₂C (Ta site)", "r²SCAN": 3.18, "PBEsol": 3.16, "RPBE": 3.07, "optB86b-vdW": 3.02}, {"member": "WC (W site)", "r²SCAN": 3.51, "PBEsol": 3.67, "RPBE": 3.43, "optB86b-vdW": 3.57}, {"member": "W₂C (W site)", "r²SCAN": 2.58, "PBEsol": 2.63, "RPBE": 2.57, "optB86b-vdW": 2.54}], "agreement": {"margin": 0.05, "all methods": {"on_each_member's_sign": {"agree": 9, "disagree": 0}, "on_each_pair's_order": {"agree": 34, "disagree": 1, "too_close_to_tell": 1}}, "PBEsol against r²SCAN": {"on_each_member's_sign": {"agree": 9, "disagree": 0}, "on_each_pair's_order": {"agree": 34, "disagree": 1, "too_close_to_tell": 1}, "mean_difference": 0.162, "mean_absolute_difference_as_percent_of_the_mean_size": 6.4, "mean_absolute_difference_in_changes_between_members_as_percent_of_their_mean_size": 16.4}, "RPBE against r²SCAN": {"on_each_member's_sign": {"agree": 9, "disagree": 0}, "on_each_pair's_order": {"agree": 34, "disagree": 0, "too_close_to_tell": 2}, "mean_difference": -0.04, "mean_absolute_difference_as_percent_of_the_mean_size": 2.3, "mean_absolute_difference_in_changes_between_members_as_percent_of_their_mean_size": 5.3}, "optB86b-vdW against r²SCAN": {"on_each_member's_sign": {"agree": 9, "disagree": 0}, "on_each_pair's_order": {"agree": 35, "disagree": 0, "too_close_to_tell": 1}, "mean_difference": 0.0267, "mean_absolute_difference_as_percent_of_the_mean_size": 3.3, "mean_absolute_difference_in_changes_between_members_as_percent_of_their_mean_size": 9.8}}}, {"quantity": "the binding energy of the lowest pair of the guest and a vacancy, positive where they attract, in eV", "methods_and_checks": ["Calculated in the DFT code at 0 K, at r²SCAN's structures, which began from a learned potential's search. The other methods are single points. In compounds, activation energies were on average 51% off the measured ones, and 9 of 10 were too high. That misses our mark for the values."], "members": [{"member": "Ti₂AlC (Al site)", "note": "A host atom's hop limits the path, and atoms can take wrong sites well under its top. Cycles with two host atoms on wrong sites weren't tried, so the barrier is an upper bound. Its own record lists a doubt.", "PBEsol": 0.49, "RPBE": 0.27, "optB86b-vdW": 0.4}, {"member": "ZrC (Zr site)", "note": "Its own record lists a doubt.", "r²SCAN": 1.04, "PBEsol": 0.94, "RPBE": 0.95, "optB86b-vdW": 0.95}, {"member": "NbC (Nb site)", "note": "Its own record lists a doubt.", "r²SCAN": 0.06, "PBEsol": 0.04, "RPBE": 0.04, "optB86b-vdW": 0.04}, {"member": "Mo₂C (Mo site)", "note": "Its own record lists a doubt.", "r²SCAN": -0.01, "PBEsol": -0.01, "RPBE": -0.01, "optB86b-vdW": -0.01}, {"member": "hexagonal MoC (Mo site)", "r²SCAN": 0.12, "PBEsol": 0.1, "RPBE": 0.11, "optB86b-vdW": 0.1}, {"member": "Ta₂AlC (Al site)", "note": "Its own record lists a doubt.", "r²SCAN": -0.05}, {"member": "Ta₂C (Ta site)", "r²SCAN": 0.1, "PBEsol": 0.09, "RPBE": 0.1, "optB86b-vdW": 0.08}, {"member": "WC (W site)", "r²SCAN": 0.19, "PBEsol": 0.13, "RPBE": 0.16, "optB86b-vdW": 0.13}, {"member": "W₂C (W site)", "r²SCAN": -0.01, "PBEsol": -0.02, "RPBE": -0.02, "optB86b-vdW": -0.02}]}]}